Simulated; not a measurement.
{"formula": "Rh4SiSb3", "space_group": "Pm", "property": "orbital make-up of the electronic states", "method": {"name": "r²SCAN, with Löwdin's projections of the states", "program": "our DFT code", "known_error": "In our tests on 61 crystals, our DFT code and VASP agreed within 0.05 eV on a centre and 1 point on a share nine times in ten, but another choice of orbitals often changes a share by 10 to 60% of itself, and typically moves a centre by 0.1 eV, or by 0.3 for an early metal's d and 0.7 for a metal's p."}, "notes": ["Our DFT code projects the states on free atoms' orbitals, made orthogonal by Löwdin's method, and our own script averages over energy, so counts and shares are approximate.", "A shell's centre is the mean energy of the middle 80% of its filled states, over all its element's atoms, and its marks are the means around their 10% and 90% points. Its count includes its share of the bonds, so a formally empty shell has one too.", "Energies are from the Fermi level, and states are counted down to −12 eV, or −17 for Si 3p, Sb 5s and Sb 5p. A shell may have gaps between its marks, so its centre is a mean and needn't be a level. Weight in a distant band can pull a mark far out, and the centre too.", "Densities of states are of both spins, and are converged to about 5%, except beside narrow peaks and in dips. Those at the Fermi level are averaged over about 0.1 eV, so beside a steep edge they take in its tail.", "The rest of the states lies in shells that aren't named, such as most elements' outer s, or in no orbital, as between the atoms. Most metals' empty p shells aren't projected on, so their neighbours' counts and shares take in part of that weight.", "These states are calculated without spin–orbit coupling, which would split Sb 5p."], "values": {"filled_shells": {"Rh 4d": {"electrons_per_atom": 8.5, "centre_eV": -3.09, "lower_mark_eV": -5.4, "upper_mark_eV": -1.4}, "Si 3p": {"electrons_per_atom": 2.6, "centre_eV": -3.98, "lower_mark_eV": -6.9, "upper_mark_eV": -1.3}, "Sb 5s": {"electrons_per_atom": 1.6, "centre_eV": -10.4, "lower_mark_eV": -12.1, "upper_mark_eV": -5.1}, "Sb 5p": {"electrons_per_atom": 3.1, "centre_eV": -4.41, "lower_mark_eV": -7.1, "upper_mark_eV": -1.4}}, "states_at_the_fermi_level_per_eV_per_atom": 0.34, "mean_states_per_eV_per_atom_in_ranges_from_the_fermi_level": {"−1.5 to 0 eV": 0.5, "−0.3 to 0 eV": 0.3, "0 to 0.3 eV": 0.34, "0 to 1.5 eV": 0.39}, "shares_at_the_fermi_level_percent": {"Rh 4d": 62, "Sb 5p": 21, "Sb 5s": 6, "Si 3p": 5, "the rest": 6}, "states_at_the_fermi_level_per_eV_per_atom_of_its_element": {"Rh 4d": 0.42, "Si 3p": 0.14, "Sb 5s": 0.05, "Sb 5p": 0.19}}, "structure": {"cell": {"a": 5.825, "b": 3.773, "c": 6.364, "beta": 90.47}, "sites": [["Rh", "1a", 0, 0, 0], ["Rh", "1a", 0.4854, 0, 0.8687], ["Rh", "1b", 0.0049, 0.5, 0.366], ["Rh", "1b", 0.4778, 0.5, 0.4581], ["Si", "1a", 0.2849, 0, 0.2666], ["Sb", "1a", 0.789, 0, 0.5794], ["Sb", "1b", 0.1823, 0.5, 0.7656], ["Sb", "1b", 0.6766, 0.5, 0.0902]], "relaxed_in": "r²SCAN", "starting_structure": "a calculated one from the Open Quantum Materials Database"}, "ground_state": {"method": "r²SCAN", "program": "our DFT code", "energy_above_hull_meV_per_atom": 59, "magnetic_order": "none"}, "notes_on_the_results": {"notes": ["Within 1.5 eV of the Fermi level the density of states, per eV and atom and averaged over about 0.1 eV, is highest (0.97) at −1.35 eV. Within 1.5 eV of the Fermi level it is lowest (0.17) at −0.45 eV."]}, "run_times": {"this_property": ["Our DFT code, r²SCAN single point with density of states (8 atoms, 360 k-points, 2,057-point k-mesh for the density of states): 60 s on 16 vCPUs (AMD EPYC)."]}}